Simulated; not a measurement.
{"formula": "V2OF5", "space_group": "P1", "property": "spontaneous polarisation and its reversal", "method": {"name": "r²SCAN+U (U = 1 eV on V), with a search for a non-polar structure from which the Berry phase could be followed, at 0 K", "program": "The DFT code, with our own scripts for that search", "known_error": "The search can miss a real ferroelectric, as in our tests it did NaNO₂, which reverses by turning its groups."}, "notes": ["The remaining notes are on the crystal's structure and ground state.", "In our tests on five chlorides and bromides, the gap in r²SCAN with a U was up to 1.5 eV too narrow. We have tested no fluoride, whose gap may be several eV too narrow.", "r²SCAN+U can choose the wrong magnetic order, or give one to a crystal that really has none."], "values": {"spontaneous_polarisation_μC_per_cm2": null, "switching_barrier_upper_bound_meV_per_atom": null, "polar_well_depth_upper_bound_meV_per_atom": null, "ideal_switching_field_upper_bound_MV_per_cm": null}, "structure": {"cell": {"a": 5.323, "b": 7.401, "c": 8.789, "alpha": 113.54, "beta": 106.06, "gamma": 93.08}, "sites": [["V", "1a", 0, 0, 0], ["V", "1a", 0.0102, 0.5023, 0.0043], ["V", "1a", 0.3167, 0.8489, 0.685], ["V", "1a", 0.3606, 0.3374, 0.6613], ["V", "1a", 0.639, 0.6677, 0.3219], ["V", "1a", 0.6675, 0.1733, 0.3426], ["O", "1a", 0.2179, 0.9696, 0.8549], ["O", "1a", 0.3748, 0.6216, 0.1526], ["O", "1a", 0.555, 0.3141, 0.5413], ["F", "1a", 0.0333, 0.2933, 0.4728], ["F", "1a", 0.0395, 0.2881, 0.0753], ["F", "1a", 0.1056, 0.3535, 0.8024], ["F", "1a", 0.2858, 0.0503, 0.5967], ["F", "1a", 0.2992, 0.0458, 0.2027], ["F", "1a", 0.374, 0.6226, 0.7447], ["F", "1a", 0.4488, 0.6937, 0.4855], ["F", "1a", 0.6314, 0.3825, 0.2677], ["F", "1a", 0.6273, 0.3793, 0.8752], ["F", "1a", 0.695, 0.9621, 0.8036], ["F", "1a", 0.7093, 0.9579, 0.4122], ["F", "1a", 0.7615, 0.0125, 0.1337], ["F", "1a", 0.9028, 0.6543, 0.2038], ["F", "1a", 0.9567, 0.7121, 0.9312], ["F", "1a", 0.9677, 0.7092, 0.5239]], "relaxed_in": "r²SCAN+U (U = 1 eV on V)", "starting_structure": "a calculated one from the Materials Project"}, "ground_state": {"method": "r²SCAN+U", "program": "dft", "energy_above_hull_meV_per_atom": 0, "magnetic_order": "antiferromagnetic"}, "notes_on_the_results": {"notes": ["No polarisation is given. It would be the change from a non-polar structure that lies halfway between the crystal and a copy with its whole polarisation reversed. No such structure was found in the crystal's own cell that the atoms could reach by moving directly, without colliding. A non-polar structure that leads to no such copy may still lie nearby. Each atom is taken straight to a nearby place of its kind in the reversed copy, so routes on which a group turns far, and most on which layers slide, aren't tried. Nor are those in which spins turn over, or electrons hop between atoms."]}}